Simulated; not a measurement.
{"formula": "C2H8Cl3CuN", "space_group": "P-1", "property": "orbital make-up of the electronic states", "method": {"name": "r²SCAN+rVV10, with Löwdin's projections of the states", "program": "our DFT code", "known_error": "In our tests on 61 crystals, our DFT code and VASP agreed within 0.05 eV on a centre and 1 point on a share nine times in ten, but another choice of orbitals often changes a share by 10 to 60% of itself, and typically moves a centre by 0.1 eV, or by 0.3 for an early metal's d and 0.7 for a metal's p."}, "notes": ["Our DFT code projects the states on free atoms' orbitals, made orthogonal by Löwdin's method, and our own script averages over energy, so counts and shares are approximate.", "A shell's centre is the mean energy of the middle 80% of its filled states, over all its element's atoms, and its marks are the means around their 10% and 90% points. Its count includes its share of the bonds, so a formally empty shell has one too.", "Energies are from the valence-band top, and states are counted down to −12 eV. A shell may have gaps between its marks, so its centre is a mean and needn't be a level. Weight in a distant band can pull a mark far out, and the centre too.", "The shares of the highest filled and the lowest empty state are means over any states that are degenerate with them. Those within 0.3 eV can differ, since a flatter band nearby can outweigh that state.", "The rest of the states lies in shells that aren't named, such as most elements' outer s, or in no orbital, as between the atoms. Most metals' empty p shells aren't projected on, so their neighbours' counts and shares take in part of that weight.", "The remaining notes are on the crystal's structure and ground state.", "r²SCAN binds monovalent Cu in halides too weakly against divalent Cu and the metal, by 0.3 to 0.5 eV for each Cu atom in our tests against measurement. So it makes the real CuCl, CuBr and CuI unstable, and halides with less Cu too stable.", "Without a U, the gap in r²SCAN+rVV10 of a compound with moments on an open d shell can be several times too narrow.", "r²SCAN+rVV10 can choose the wrong magnetic order, or give one to a crystal that really has none."], "caution": "Some of these results are doubtful; see the notes after them.", "structure": {"cell": {"a": 8.259, "b": 9.473, "c": 10.366, "alpha": 74.65, "beta": 69.29, "gamma": 65.58}, "sites": [["N", "2i", 0.1244, 0.4925, 0.2339], ["N", "2i", 0.2028, 0.9712, 0.6734], ["H", "2i", 0.0109, 0.6669, 0.7142], ["H", "2i", 0.0174, 0.9157, 0.6177], ["H", "2i", 0.0156, 0.587, 0.207], ["H", "2i", 0.0525, 0.883, 0.3661], ["H", "2i", 0.0662, 0.0237, 0.2137], ["H", "2i", 0.1067, 0.4889, 0.338], ["H", "2i", 0.118, 0.3556, 0.1076], ["H", "2i", 0.1964, 0.0542, 0.7241], ["H", "2i", 0.226, 0.8006, 0.8489], ["H", "2i", 0.2362, 0.2479, 0.2385], ["H", "2i", 0.2786, 0.9899, 0.5717], ["H", "2i", 0.289, 0.6326, 0.1664], ["H", "2i", 0.3021, 0.7259, 0.6878], ["H", "2i", 0.3184, 0.5178, 0.0421], ["H", "2i", 0.4124, 0.4275, 0.1872], ["H", "2i", 0.44, 0.8059, 0.7252], ["Cu", "2i", 0.3525, 0.1437, 0.9137], ["Cu", "2i", 0.4198, 0.3462, 0.5716], ["C", "2i", 0.0113, -0.0033, 0.6781], ["C", "2i", 0.117, 0.3458, 0.2148], ["C", "2i", 0.2999, 0.8137, 0.7388], ["C", "2i", 0.2989, 0.5199, 0.1511], ["Cl", "2i", 0.0681, 0.1701, 0.9185], ["Cl", "2i", 0.197, 0.3064, 0.5243], ["Cl", "2i", 0.3018, 0.4021, 0.8271], ["Cl", "2i", 0.3094, 0.6073, 0.474], ["Cl", "2i", 0.4119, 0.8817, 0.0067], ["Cl", "2i", 0.4436, 0.9146, 0.3548]], "relaxed_in": "r²SCAN+rVV10", "starting_structure": "a calculated one from the Materials Project"}, "values": {"filled_shells": {"N 2p": {"electrons_per_atom": 3.4, "centre_eV": -7.46, "lower_mark_eV": -9.9, "upper_mark_eV": -4.2}, "H 1s": {"electrons_per_atom": 0.6, "centre_eV": -5.61, "lower_mark_eV": -10.2, "upper_mark_eV": -4.0}, "Cu 3d": {"electrons_per_atom": 9.4, "centre_eV": -2.08, "lower_mark_eV": -3.9, "upper_mark_eV": -0.6}, "C 2p": {"electrons_per_atom": 3.1, "centre_eV": -5.24, "lower_mark_eV": -8.0, "upper_mark_eV": -3.9}, "Cl 3p": {"electrons_per_atom": 5.6, "centre_eV": -2.14, "lower_mark_eV": -4.2, "upper_mark_eV": -0.6}}, "shares_within_0.3_eV_of_the_valence_band_top_percent": {"Cl 3p": 64, "Cu 3d": 33, "the rest": 2}, "shares_within_0.3_eV_of_the_conduction_band_bottom_percent": {"Cu 3d": 52, "Cl 3p": 45, "the rest": 3}, "shares_of_the_highest_filled_state_percent": {"Cl 3p": 73, "Cu 3d": 26, "the rest": 1}, "shares_of_the_lowest_empty_state_percent": {"Cu 3d": 54, "Cl 3p": 43, "the rest": 3}, "other_spins_edge_below_the_valence_band_top_eV": 0.16, "other_spins_edge_above_the_conduction_band_bottom_eV": 0.0, "top_and_bottom_have_opposite_spins": true}, "ground_state": {"method": "r²SCAN+rVV10", "program": "our DFT code", "energy_above_hull_meV_per_atom": 60, "magnetic_order": "ferrimagnetic", "kind_of_order_is_decided_in_this_method": false}, "notes_on_the_results": {"notes": ["What a shell has below the lowest energy that is counted, as in the 2s bands of N, O and F, is left out, so its count can be short. That limit may run through a band here, so the marks and centres of H 1s may depend on it.", "The remaining notes are on the crystal's structure and ground state.", "The magnetic order is undecided, since the lowest states are too close to rank with confidence.", "The gap depends on the order: in r²SCAN+rVV10 and on the same k-points, another state, with opposed spins and no net moment, has a gap that is 0.07 eV wider."]}, "run_times": {"this_property": ["Our DFT code, r²SCAN+rVV10 single point with density of states (60 atoms, 36 k-points, 336-point k-mesh for the density of states, spin-polarised): 12 min on 16 vCPUs (AMD EPYC)."]}}